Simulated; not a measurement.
{"formula": "C12H18N2S4", "space_group": "P2_1/c", "property": "relaxed structure and formation energy", "method": {"name": "r²SCAN+rVV10", "program": "dft", "known_error": "On molecular and organic crystals with hydrogen in our tests, none with a Hubbard U, it put 14 formation energies 0.1 eV per atom below their measured enthalpies, and made volumes 5% too small, on average. Its competing phases and elements may have used any of our builds. Put on one zero, their energies agreed within 0.13 meV per atom in nine of ten, but about one magnetic run in fifty ended in another state."}, "notes": ["The hull is built from a list of measured and predicted phases of these elements, in the same method. Most of those were relaxed by a learned potential and then loosely by DFT, which in a few left the potential's cell as it was.", "The formation energy leaves out zero-point energy, which matters with so much hydrogen.", "The cohesive energy is relative to free atoms, and not to free molecules.", "An organic compound can lie far above the hull and still keep, since its bonds change only over high barriers.", "The groups are judged by their atoms' distances, and leave out bonds to metals.", "A label such as C1 counts that element's sites, in the structure's order.", "The formation energy is relative to graphite, H₂ molecules, N₂ molecules and orthorhombic S₈.", "In a crystal of molecules, the gap in r²SCAN+rVV10 was typically 35 to 45% narrower than by G₀W₀ in our tests."], "values": {"formation_energy_eV_per_atom": -0.034, "energy_above_hull_meV_per_atom": 178, "cohesive_energy_eV_per_atom": 4.38, "band_gap_eV": 3.94, "gap_is_direct": false, "least_direct_gap_eV": 3.99, "density_g_per_cm3": 1.5, "volume_Å3_per_atom": 9.81, "magnetic_order": "none", "covalent_groups_of_non_metals_per_formula_unit": {"C12H18N2S4": 1}, "dimensions_of_bonding": 0, "is_polar": false, "nearest_neighbours_Å": {"C–H": 1.09, "C–N": 1.26, "C–S": 1.77}, "neighbours": {"C1": "1 H at 1.09 Å and 2 C at 1.33 and 1.49 Å (C–C–C 124°)", "C2 and C3": "2 H at 1.09 Å (108 to 109° apart), 1 C at 1.49 to 1.52 Å and 1 S at 1.82 to 1.83 Å (C–C–S 110 to 114°)", "C4": "1 N at 1.26 Å and 2 S at 1.77 Å", "C5": "2 H at 1.09 and 1.10 Å (106° apart), 1 N at 1.45 Å and 1 C at 1.52 Å (N–C–C 117°)", "C6": "2 H at 1.09 and 1.10 Å (107° apart) and 2 C at 1.52 Å (C–C–C 112°)", "H1, H2, H3, H4, H5, H6, H7, H8 and H9": "1 C at 1.09 to 1.10 Å", "N": "2 C at 1.26 and 1.45 Å (123° apart)", "S1 and S2": "2 C at 1.77 to 1.83 Å (99 to 101° apart)"}, "lowest_mixture_of_other_formulas": [{"formula": "CH4", "space_group": "I-43m", "share_of_atoms": 0.347, "formation_energy_eV_per_atom": -0.258, "structure_is_from": "the Materials Project"}, {"formula": "(NH4)2S5", "space_group": "P2_1/c", "share_of_atoms": 0.312, "formation_energy_eV_per_atom": -0.3, "structure_is_from": "the Materials Project"}, {"formula": "C", "share_of_atoms": 0.264}, {"formula": "(NH4)2S", "space_group": "Fm-3m", "share_of_atoms": 0.076, "formation_energy_eV_per_atom": -0.377, "structure_is_from": "OQMD"}], "energy_above_that_mixture_meV_per_atom": 178}, "measured": ["Measured at 294 K: a = 8.282 Å, b = 10.578 Å, c = 9.805 Å and β = 116.35° (Wang et al., Acta Crystallographica E, 2006; COD 2210498). The relaxed volume is 8.2% smaller. In the measured cell, the relaxed fractional coordinates put the farthest atom 0.70 Å from its measured place.", "Measured: volume 10.36 Å³/atom (293 K, diffraction)."], "structure": {"cell": {"a": 8.094, "b": 10.299, "c": 9.706, "beta": 119.19}, "sites": [["C", "4e", 0.051, 0.017, 0.4659], ["C", "4e", 0.2416, 0.5367, 0.0128], ["C", "4e", 0.2603, 0.0267, 0.9586], ["C", "4e", 0.2576, 0.5226, 0.7336], ["C", "4e", 0.2166, 0.1923, 0.1293], ["C", "4e", 0.3199, 0.158, 0.0388], ["H", "4e", -0.0025, 0.0884, 0.3713], ["H", "4e", 0.1085, 0.0222, 0.8775], ["H", "4e", 0.0674, 0.2132, 0.0466], ["H", "4e", 0.2921, 0.5996, 0.1161], ["H", "4e", 0.3338, 0.0028, 0.8928], ["H", "4e", 0.2887, 0.2329, 0.9493], ["H", "4e", 0.3458, 0.0398, 0.5364], ["H", "4e", 0.2751, 0.2182, 0.6964], ["H", "4e", 0.4729, 0.1595, 0.1177], ["N", "4e", 0.2176, 0.0953, 0.2387], ["S", "4e", 0.2483, 0.6402, 0.8621], ["S", "4e", 0.3228, 0.6017, 0.6047]], "relaxed_in": "r²SCAN+rVV10", "before_relaxation": {"source": "a measured one from the Crystallography Open Database", "space_group": "P2_1/c", "cell": {"a": 8.282, "b": 10.578, "c": 9.805, "beta": 116.35}, "sites": [["C", "4e", 0.0533, 0.0143, 0.4685], ["C", "4e", 0.2326, 0.5454, 0.0102], ["C", "4e", 0.258, 0.046, 0.9677], ["C", "4e", 0.2593, 0.5169, 0.7395], ["C", "4e", 0.2655, 0.1964, 0.1677], ["C", "4e", 0.3363, 0.16, 0.0585], ["H", "4e", 0.0142, 0.0757, 0.3928], ["H", "4e", 0.131, 0.0601, 0.9025], ["H", "4e", 0.1458, 0.2314, 0.11], ["H", "4e", 0.262, 0.6001, 0.0975], ["H", "4e", 0.3166, 0.0293, 0.9031], ["H", "4e", 0.3172, 0.2301, 0.9892], ["H", "4e", 0.3235, 0.0204, 0.5401], ["H", "4e", 0.341, 0.2363, 0.7314], ["H", "4e", 0.4654, 0.1476, 0.1148], ["N", "4e", 0.2536, 0.098, 0.2677], ["S", "4e", 0.2417, 0.6375, 0.857], ["S", "4e", 0.2832, 0.5888, 0.5864]]}}, "notes_on_the_results": {"notes": ["DFT reaches this structure both by itself and after a learned potential has taken the relaxation's first steps. No distortion of lower symmetry was looked for, except any that an order of spins or orbitals brings, so the crystal may be unstable against one.", "Its volume ends 8% smaller than in the measured structure from which it began. The calculation leaves out thermal and zero-point expansion.", "The strongest bonds, judged by their lengths, form separate C₁₂H₁₈N₂S₄ groups, and the shortest contact between those is H–H at 2.33 Å. Between atoms other than H it is C–C at 3.35 Å.", "Another structure of this formula, in space group P2_1/c too, made of separate C₆H₉NS₂ molecules, lies 65 meV per atom below the crystal. That structure has a formation energy of −0.099 eV per atom and 9.7 Å³ per atom, and is listed with 72 atoms in its primitive cell. On its own mesh of k-points, that structure's gap is 3.5 eV in r²SCAN+rVV10.", "No moments survive from a start with parallel spins.", "The band gap is indirect, from the zone-boundary point k = (0.5, 0, 0) to a point near k = (0.27, 0.17, −0.66). At their nearest, the two edges' k-points lie 0.26 Å⁻¹ apart. The least direct gap lies at a point near k = (0.37, 0, 0.23). Here k is in the reciprocal axes of the conventional cell."]}, "run_times": {"relaxation_and_ground_state": ["The learned potential PET-MAD, first guess at the structure, which DFT may not use (72 atoms): 48 s on 4 vCPUs (AMD EPYC).", "r²SCAN+rVV10 single point, 2 runs (72 atoms, 16 k-points, spin-polarised): 9 to 28 s each on 16 vCPUs.", "r²SCAN+rVV10 relaxation, 5 runs (72 atoms): from 18 s (8 k-points, 8 steps) to 35 s (8 k-points, 12 steps) on 16 vCPUs, summing to 2.0 min.", "r²SCAN+rVV10 single point with band energies, 2 runs (72 atoms, 16 k-points): 18 s (bands at 45 k-points) and 47 s (bands at 70 k-points) on 16 vCPUs.", "Together these used 63 vCPU-minutes."]}}